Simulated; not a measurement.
{"series": "Core levels of the products of the adsorption of chlorinating gases on bare wurtzite ZnO(10-10)", "what_changes": "the gas", "about": "These values are gathered from the members' own records, and the series may have further members that aren't given here. A pair of members is compared in the methods that have both. The methods disagree on it if two put it in opposite orders, each by more than any stated margin, and it's otherwise too close to tell if one is within that margin. Signs are counted likewise. A percentage is null where the mean size is within the margin. Agreement between methods doesn't show that they're right.", "quantities": [{"quantity": "Cl 2p3/2 binding energy from the clean face's vacuum level, in eV", "methods_and_checks": ["Plane-wave PAW DFT in VASP 6.6.1, as the difference of total energies with and without a core hole, corrected on a surface for the hole's periodic images. Each functional takes the same structure, which r²SCAN+rVV10 in our DFT code relaxed, mostly from a learned potential's proposal. Each element's binding energies are tied to one measured line, so the functionals' agreement on their size shows little, and it's their changes between members that test them. The runs have a frozen core, and on our test molecules r²SCAN's 2p shifts of Al, Si, P and S were on average 6 to 7% larger than all-electron PySCF's, by up to 0.6 eV, and some metals' were off by as large a share or more. A small shift whose initial- and final-state parts nearly cancel can be off by a larger one. A member with unlike atoms of an element gives the sort that its note names. Unless the quantity names an element, that atom can be of another element from one member to the next, as the one that binds comes first. Outside metals each face has its own zero, its vacuum level, so a change of binding energy between faces includes that of their potentials, and spectra wouldn't show it as it stands. Members can differ in their site and coverage, and their own records have the known errors."], "members": [{"member": "HCl", "note": "2p3/2 of Cl, bonded to 2 Zn of the surface; its sort is unchecked against measurements", "r²SCAN": 203.76, "HSE06": 203.74, "PBEsol": 203.79}, {"member": "BCl3", "note": "2p3/2 of Cl, bonded to 2 Zn of the surface; its sort is unchecked against measurements", "r²SCAN": 203.77, "HSE06": 203.74, "PBEsol": 203.8}], "agreement": {"margin": 0.1, "all methods": {"on_each_member's_sign": {"agree": 2, "disagree": 0}, "on_each_pair's_order": {"agree": 0, "disagree": 0, "too_close_to_tell": 1}}, "HSE06 against r²SCAN": {"on_each_member's_sign": {"agree": 2, "disagree": 0}, "on_each_pair's_order": {"agree": 0, "disagree": 0, "too_close_to_tell": 1}, "mean_difference": -0.025, "mean_absolute_difference_as_percent_of_the_mean_size": 0.0, "mean_absolute_difference_in_changes_between_members_as_percent_of_their_mean_size": null}, "PBEsol against r²SCAN": {"on_each_member's_sign": {"agree": 2, "disagree": 0}, "on_each_pair's_order": {"agree": 0, "disagree": 0, "too_close_to_tell": 1}, "mean_difference": 0.03, "mean_absolute_difference_as_percent_of_the_mean_size": 0.0, "mean_absolute_difference_in_changes_between_members_as_percent_of_their_mean_size": null}}}, {"quantity": "shift of the named atom's line from the free molecule's, in eV", "methods_and_checks": ["Plane-wave PAW DFT in VASP 6.6.1, as the difference of total energies with and without a core hole, corrected on a surface for the hole's periodic images. Each functional takes the same structure, which r²SCAN+rVV10 in our DFT code relaxed, mostly from a learned potential's proposal. Each element's binding energies are tied to one measured line, so the functionals' agreement on their size shows little, and it's their changes between members that test them. The runs have a frozen core, and on our test molecules r²SCAN's 2p shifts of Al, Si, P and S were on average 6 to 7% larger than all-electron PySCF's, by up to 0.6 eV, and some metals' were off by as large a share or more. A small shift whose initial- and final-state parts nearly cancel can be off by a larger one. A member with unlike atoms of an element gives the sort that its note names. Unless the quantity names an element, that atom can be of another element from one member to the next, as the one that binds comes first. Outside metals each face has its own zero, its vacuum level, so a change of binding energy between faces includes that of their potentials, and spectra wouldn't show it as it stands. Members can differ in their site and coverage, and their own records have the known errors."], "members": [{"member": "HCl", "note": "2p3/2 of Cl, bonded to 2 Zn of the surface; counted from free HCl's Cl bonded to H; its sort is unchecked against measurements", "r²SCAN": -3.63, "HSE06": -3.65, "PBEsol": -3.6}, {"member": "BCl3", "note": "1s of B in BCl2, bonded to 2 Cl, and to O of the surface; counted from free BCl3's B bonded to 3 Cl; its own record has a doubt; its sort is unchecked against measurements. Its energy was slow to settle, probably as electrons drifted into a level that the hole pulls down, so every functional's value may include some or all of that transfer.", "r²SCAN": -1.48, "HSE06": -1.36, "PBEsol": -1.59}], "agreement": {"margin": 0.1, "all methods": {"on_each_member's_sign": {"agree": 2, "disagree": 0}, "on_each_pair's_order": {"agree": 1, "disagree": 0}}, "HSE06 against r²SCAN": {"on_each_member's_sign": {"agree": 2, "disagree": 0}, "on_each_pair's_order": {"agree": 1, "disagree": 0}, "mean_difference": 0.05, "mean_absolute_difference_as_percent_of_the_mean_size": 2.7, "mean_absolute_difference_in_changes_between_members_as_percent_of_their_mean_size": 6.5}, "PBEsol against r²SCAN": {"on_each_member's_sign": {"agree": 2, "disagree": 0}, "on_each_pair's_order": {"agree": 1, "disagree": 0}, "mean_difference": -0.04, "mean_absolute_difference_as_percent_of_the_mean_size": 2.7, "mean_absolute_difference_in_changes_between_members_as_percent_of_their_mean_size": 6.5}}}, {"quantity": "shift from the substrate's own line, of a surface atom that the species has changed, in eV", "methods_and_checks": ["Plane-wave PAW DFT in VASP 6.6.1, as the difference of total energies with and without a core hole, corrected on a surface for the hole's periodic images. Each functional takes the same structure, which r²SCAN+rVV10 in our DFT code relaxed, mostly from a learned potential's proposal. Each element's binding energies are tied to one measured line, so the functionals' agreement on their size shows little, and it's their changes between members that test them. The runs have a frozen core, and on our test molecules r²SCAN's 2p shifts of Al, Si, P and S were on average 6 to 7% larger than all-electron PySCF's, by up to 0.6 eV, and some metals' were off by as large a share or more. A small shift whose initial- and final-state parts nearly cancel can be off by a larger one. A member with unlike atoms of an element gives the sort that its note names. Unless the quantity names an element, that atom can be of another element from one member to the next, as the one that binds comes first. Outside metals each face has its own zero, its vacuum level, so a change of binding energy between faces includes that of their potentials, and spectra wouldn't show it as it stands. Members can differ in their site and coverage, and their own records have the known errors."], "members": [{"member": "HCl", "note": "2p3/2 of surface Zn bonded to 3 O, and to Cl of the species; the mean of 1 at 0.35 and 1 at 0.89 in r²SCAN; its sort is unchecked against measurements", "r²SCAN": 0.62, "HSE06": 0.64, "PBEsol": 0.59}, {"member": "BCl3", "note": "2p3/2 of surface Zn bonded to 3 O, and to Cl of the species; the mean of 1 at 0.30 and 2 at 0.68 in r²SCAN; its sort is unchecked against measurements", "r²SCAN": 0.55, "HSE06": 0.57, "PBEsol": 0.53}], "agreement": {"margin": 0.1, "all methods": {"on_each_member's_sign": {"agree": 2, "disagree": 0}, "on_each_pair's_order": {"agree": 0, "disagree": 0, "too_close_to_tell": 1}}, "HSE06 against r²SCAN": {"on_each_member's_sign": {"agree": 2, "disagree": 0}, "on_each_pair's_order": {"agree": 0, "disagree": 0, "too_close_to_tell": 1}, "mean_difference": 0.02, "mean_absolute_difference_as_percent_of_the_mean_size": 3.4, "mean_absolute_difference_in_changes_between_members_as_percent_of_their_mean_size": null}, "PBEsol against r²SCAN": {"on_each_member's_sign": {"agree": 2, "disagree": 0}, "on_each_pair's_order": {"agree": 0, "disagree": 0, "too_close_to_tell": 1}, "mean_difference": -0.025, "mean_absolute_difference_as_percent_of_the_mean_size": 4.3, "mean_absolute_difference_in_changes_between_members_as_percent_of_their_mean_size": null}}}]}